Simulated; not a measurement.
{"formula": "Zr3NiO", "space_group": "Cmcm", "property": "phonon-limited electrical resistivity", "method": {"name": "Harmonic phonons and their coupling to the electrons by linear response in r²SCAN, without spin–orbit coupling, and then the Boltzmann equation, whose result our own script scales to the converged plasma energy", "program": "dft", "known_error": "In our tests it gave 0.35 to 1.6 times the measured resistivities of 37 compounds, and typically 0.85 times."}, "notes": ["The mesh of phonons stands for a supercell 13 Å wide. The electrons' smearing of 0.4 eV, with which the phonons were calculated, can hide a weak charge-density wave. For the sums over the Fermi surface, the phonons and their coupling were interpolated onto a much denser mesh.", "The resistivity that is given without an axis is the inverse of the conductivity's mean over directions, the mean free path is a mean too, and the plasma energy a root mean square.", "In our tests on 20 superconductors, λ in r²SCAN was typically 1.5 times the value inferred from experiment."], "caution": "Some of these results are doubtful; see the notes after them.", "values": {"resistivity_300K_microohm_cm": 68, "resistivity_by_axis_300K_microohm_cm": {"a": 50, "b": 88, "c": 79}, "resistivity_rise_300K_percent_per_K": 0.36, "resistivity_77K_microohm_cm": 11, "resistivity_of_8nm_wire_along_best_of_three_axes_300K_microohm_cm": 62, "current_weighted_mean_free_path_300K_nm": 2.7, "drude_lifetime_300K_fs": 6.6, "electronic_thermal_conductivity_by_wiedemann_franz_300K_W_per_m_K": 11, "plasma_energy_eV": 3.3, "plasma_energy_by_axis_eV": {"a": 3.9, "b": 2.9, "c": 2.9}, "root_mean_square_fermi_speed_1e6_m_per_s": 0.33, "states_of_both_spins_at_fermi_level_per_eV_per_atom": 0.62, "electron_phonon_coupling_lambda": 0.64, "transport_electron_phonon_coupling": 0.68, "phonon_energy_below_which_half_of_the_transport_coupling_lies_meV": 17, "phonon_energy_below_which_half_of_the_resistivity_at_77K_lies_meV": 13}, "structure": {"cell": {"a": 3.334, "b": 10.944, "c": 8.79}, "sites": [["Zr", "4c", 0, 0.0658, 0.25], ["Zr", "8f", 0, 0.3649, 0.0595], ["Ni", "4c", 0, 0.7558, 0.25], ["O", "4a", 0, 0, 0]], "relaxed_in": "r²SCAN", "starting_structure": "a calculated one from the Materials Project"}, "ground_state": {"method": "r²SCAN", "program": "dft", "energy_above_hull_meV_per_atom": 0, "magnetic_order": "none"}, "notes_on_the_results": {"notes": ["In μΩ cm, the resistivity is 1207 times the transport coupling, λ_tr, over the square of the plasma energy in eV, times 0.95 for how fully 300 K excites the phonons, and times 0.94 for the rest: the current favours the states that scatter least, and the bands change within kT of the Fermi level. The rise with temperature and the value at 77 K are by Ziman's formula, which at 77 K lay 10 to 80% above the full Boltzmann equation in our tests.", "The mean free path is so short that a real crystal's resistivity would begin to saturate, below the value given. The wire is a square one along a, the best of three directions at right angles, whose walls scatter every electron diffusely. Wires in other directions may differ: in our two tests on cubic metals, they gave up to 7% more in NiAl, and about twice as much in ReO₃.", "The mean free path isn't scaled to the converged plasma energy, and its convergence with the mesh for the Fermi surface wasn't checked. With an eighth of the points on the mesh for the Fermi surface, the resistivity comes out 2% lower, and changes by up to 4% along single directions, and the wire's differs by 1%. The full mesh's density of states is within 3% of the converged one. The phonons' own mesh wasn't refined. At q = (0, 0, 0.5), q = (0, 1, 0.5) and q = (0.5, 0.5, 0) in the reciprocal axes of the cell that is given, where a distortion would double the primitive cell, the phonons are merely interpolated, so an instability there could be missed."]}, "run_times": {"this_property": ["r²SCAN single point, 2 runs (10 atoms): 8 s (81 k-points) and 21 s (600 k-points) on 4 vCPUs (AMD EPYC).", "r²SCAN relaxation (10 atoms, 288 k-points, 2 steps): 9 s on 16 vCPUs (AMD EPYC).", "r²SCAN DFPT electron–phonon coupling with its ground state, Boltzmann resistivity and Eliashberg equations (10 atoms, 96 k-points, 12-point q-mesh, 2,592-point fine k- and q-mesh): 36 min on 60 vCPUs (AMD EPYC).", "Together these used 36 vCPU-hours."]}}